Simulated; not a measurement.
{"formula": "Y2ZnRhO6", "space_group": "P2_1/c", "property": "refractive index and optical absorption", "method": {"name": "r²SCAN by independent particles, moved to HSE06's gap, without excitons, local fields, phonons or spin–orbit coupling", "program": "dft", "known_error": "We have no test on magnets, and in our tests on 54 other crystals with direct gaps over 1.2 eV, it missed the refractive index measured below the gap by 3% on average."}, "notes": ["The onsets share the error of HSE06's gap. In our one test on a magnet of a 4d or 5d metal HSE06's gap was about 2 eV wider than the measured one, and in 44 magnetic insulators of 3d metals it missed by 0.7 eV on average.", "The remaining notes are on the crystal's structure and ground state.", "r²SCAN can choose the wrong magnetic order, or give one to a crystal that really has none."], "caution": "Some of these results are doubtful; see the notes after them.", "structure": {"cell": {"a": 5.297, "b": 5.68, "c": 9.204, "beta": 124.44}, "sites": [["Y", "4e", 0.2215, 0.0775, 0.747], ["Zn", "2a", 0, 0, 0], ["Rh", "2d", 0.5, 0, 0.5], ["O", "4e", 0.1266, 0.1917, 0.44], ["O", "4e", 0.2603, 0.7022, 0.4373], ["O", "4e", 0.3765, 0.0428, 0.2546]], "relaxed_in": "r²SCAN", "starting_structure": "a guess, made by putting other elements into another crystal's structure, and relaxing or resizing it with learned potentials"}, "values": {"refractive_index_at_long_wavelengths": 2.65, "electronic_permittivity": 7.04, "refractive_index_at_589_nm": 2.03, "refractive_index_at_589_nm_by_polarisation": {"along b": 1.29, "at 49° from a": 1.64, "at 14° from c": 2.83}, "birefringence_at_long_wavelengths": 0.346, "birefringence_at_589_nm": 1.545, "abbe_number": null, "onset_of_direct_absorption_at_1_per_μm_eV": 1.59, "onset_above_band_gap_eV": 0.0, "onset_of_direct_absorption_at_10_per_μm_eV": 1.6, "direct_absorption_at_589_nm_per_μm": 11, "efficiency_of_an_ideal_solar_cell_0.5_μm_thick_by_direct_absorption_percent": 29.4}, "ground_state": {"method": "r²SCAN", "program": "dft", "energy_above_hull_meV_per_atom": 39, "magnetic_order": "antiferromagnetic"}, "notes_on_the_results": {"notes": ["Every transition is moved up by 1.30 eV, which makes the least direct gap 1.59 eV, as in HSE06. That is also its band gap.", "The transition across r²SCAN's least direct gap is weak: its Kane energy 2|p|²/m is 0.03 eV, as a mean over polarisations. No transition at that point up to 3.0 eV higher has a mean Kane energy of 1 eV. But absorption is strong just above that gap, so the transition across the least direct gap doesn't describe the edge.", "Up to 9 eV, the mean ε₂, smoothed by 0.1 eV, has peaks of 11 at 1.7 eV, 2.4 at 2.4 eV, 3.6 at 3.0 eV and 6.1 at 5.5 eV.", "Light of 589 nm lies above the direct gap, so the index there is the real part of a complex one, which we haven't tested and which can change fast with the wavelength. The mean index rises by 0.3146 from 656 to 486 nm, for an Abbe number of 3.3, which doesn't count, since the crystal absorbs at or near those wavelengths.", "Sunlight (AM1.5G) offers 25.8 mA/cm² above the band gap of 1.59 eV, of which a film 500 nm thick on a mirror, with no reflection at its front, absorbs 24.7. With only the radiative loss of a perfect absorber with that gap, a film's efficiency would be 29.4%. That is as uncertain as the absorption near the edge.", "The shift exceeds the gap that it corrects, so the strength of the absorption near the edge is uncertain. Where that absorption is strong, the index is uncertain too, even at long wavelengths. In a magnet one shift for all transitions is crude, and those within an ion's own shell, which colour many such crystals, are missing.", "HSE06 can hold up moments and open a false gap in a compound of a 4d or 5d metal that is really a metal, as many ruthenates and molybdates are.", "The remaining notes are on the crystal's structure and ground state.", "Without a U, the gap in r²SCAN of a compound with moments on an open d shell can be several times too narrow.", "The ground state leaves out spin–orbit coupling, which is strong on Rh, and can change or remove the moments, and with them the order and any gap."]}, "run_times": {"this_property": ["HSE06 single point with band energies (40 atoms, 18 k-points, bands at 9 k-points, spin-polarised): 3.4 min on 32 vCPUs (Intel Xeon).", "r²SCAN single point with independent-particle optics (40 atoms, 210 k-points, 105-point k-mesh for the optics, 339 bands, k·p interpolation between the k-points, spin-polarised): 4.2 min on 16 vCPUs (AMD EPYC).", "r²SCAN single point with independent-particle optics (40 atoms, 210 k-points, 1 k-point for the optics, 105 empty bands, spin-polarised): 2.1 min on 16 vCPUs (AMD EPYC).", "Together these used 3.5 vCPU-hours."]}}